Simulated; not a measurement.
{"title": "P in place of Ge, by its depth in Ge(111)-2×2 with adatoms", "sort": "surface segregation", "process": "epitaxy on Ge from the vapour, or its doping, pretreatment or contamination", "equation": "P (deep) + Ge (shallow) → P (shallow) + Ge (deep)", "surface": "Ge(111)-2×2 with adatoms: one adatom over a second-layer atom (the T4 site) and one rest atom in each 2×2 unit, as a model of the clean face's larger reconstruction. It is clean.", "series": [{"series": "surface segregation, as the crystal changes (dopant: P; face: (111)-2×2 with adatoms; cover: none)", "what_changes": "the crystal", "here": "Ge"}, {"series": "surface segregation, as the face changes (dopant: P; crystal: Ge; cover: none)", "what_changes": "the face", "here": "(111)-2×2 with adatoms"}, {"series": "surface segregation, as the dopant changes (crystal: Ge; face: (111)-2×2 with adatoms; cover: none)", "what_changes": "the dopant", "here": "P"}], "method": {"slab": "The slab has 10 atomic layers, and was built at the bulk's r²SCAN+rVV10 lattice constants. Its lowest two layers are held, as is the underside's ending of H. The top's reconstruction and cover were chosen, and weren't tested against others. The dopant was relaxed from the lattice's sites. No other form, such as an interstitial, was searched for. For this record DFT relaxed all but the 36 held atoms of the slab's 135 (Ge₁₂₂PH₁₂), in a periodic cell of 13.86 by 13.86 Å at 60° (1.66 nm²) that is 30 Å high.", "dft": "Plane-wave PAW DFT in our DFT code, with a cutoff of 510 eV (around which the plane waves fade out), a 2×2 mesh of k-points shifted from Γ by 0.5 and 0.5 of a step, Gaussian smearing of 0.02 eV and a dipole correction. Structures were converged on r²SCAN+rVV10's own forces, to 0.03 eV/Å unless a doubt says otherwise, by our optimiser, in which a learned potential only chooses the next point. Each energy is then a single point with a search for lower electronic states, magnetic ones included. The values in HSE06-D3(BJ), rev-vdW-DF2 and RPBE are such single points on r²SCAN+rVV10's structures, and not those methods' own minima or saddles. RPBE has no dispersion term, so can put a state that dispersion binds, as it does a large adsorbed molecule, far too high.", "search": "Each slab was relaxed by DFT from the built lattice, with no search for rebuilt forms, so a lower form may exist.", "warnings": "The optimiser's points go through the program's interface for dynamics, which can warn of a trajectory's energy whenever the search jumps to an unrelated structure. A real change of electronic state at a given structure shows against its single point, and is then listed as a doubt."}, "known_errors": ["This sort of step missed our check against measurements. Against 6 measured segregation enthalpies on Si(001) and Ge(001), r²SCAN+rVV10 was off by 0.29 eV on average (53% of their mean size), and too low in 4. On the same structures the error was 0.30 eV (53%) in HSE06-D3(BJ), 0.26 eV (47%) in rev-vdW-DF2, 0.28 eV (51%) in RPBE. Of 9 differences over 0.3 eV between those cases, r²SCAN+rVV10 had the right sign in 8, and was off by 0.39 eV (72%) on average. The references are all one laboratory's, from growth that may not have reached equilibrium, and no compound was checked.", "On our structures, mostly of non-metals, VASP's single points repeated 133 of r²SCAN+rVV10's barriers to 0.008 eV on average (1% of their mean size), and 159 reaction energies to 0.012 eV (1%). A finer k-mesh moved such values by under 0.01 eV on average (under 1%), and by 0.17 eV at most.", "Segregation energies can depend more on the k-mesh than that average, where the dopant gives a carrier. A dopant can also give its carrier to the surface's own states, and its energy then needn't have levelled off by the deep reference's layer.", "Energies are electronic ones, extrapolated to no smearing, with no zero-point, thermal or entropy terms and no spin–orbit coupling. They hold for this slab and coverage, and the slab's size wasn't varied for this case."], "values": [{"quantity": "segregation energy to an adatom's place", "definition": "The neutral slab's energy with the P atom there, less that with it in the sixth atomic layer, so it's negative where the shallower site is favoured. There is one P atom to 166 Å² of the face, so neither state is the dilute bulk's. Where a layer has several such sites, the lowest counts.", "eV": {"r²SCAN+rVV10": -0.02, "HSE06-D3(BJ)": 0.03, "rev-vdW-DF2": 0.11, "RPBE": 0.11}, "agreement": "The slab's 3 methods with dispersion lie on both sides of zero, and span 0.13 eV."}, {"quantity": "segregation energy to the top atomic layer (a site that bears an adatom)", "definition": "As for the value before, at this site.", "eV": {"r²SCAN+rVV10": -0.44, "HSE06-D3(BJ)": -0.45, "rev-vdW-DF2": -0.4, "RPBE": -0.42}, "agreement": "The slab's 3 methods with dispersion agree on the sign, and span 0.05 eV, or 11% of r²SCAN+rVV10's value. RPBE, without dispersion, has the same sign as r²SCAN+rVV10."}, {"quantity": "segregation energy to the top atomic layer (a threefold site)", "definition": "As for the value before, at this site.", "eV": {"r²SCAN+rVV10": -0.89, "HSE06-D3(BJ)": -0.84, "rev-vdW-DF2": -0.66, "RPBE": -0.72}, "agreement": "The slab's 3 methods with dispersion agree on the sign, and span 0.23 eV, or 26% of r²SCAN+rVV10's value. RPBE, without dispersion, has the same sign as r²SCAN+rVV10."}, {"quantity": "segregation energy to the second atomic layer", "definition": "As for the value before, at this site.", "eV": {"r²SCAN+rVV10": -0.69, "HSE06-D3(BJ)": -0.75, "rev-vdW-DF2": -0.62, "RPBE": -0.64}, "agreement": "The slab's 3 methods with dispersion agree on the sign, and span 0.13 eV, or 19% of r²SCAN+rVV10's value. RPBE, without dispersion, has the same sign as r²SCAN+rVV10."}, {"quantity": "segregation energy to the third atomic layer", "definition": "As for the value before, at this site.", "eV": {"r²SCAN+rVV10": -0.34, "HSE06-D3(BJ)": -0.36, "rev-vdW-DF2": -0.29, "RPBE": -0.32}, "agreement": "The slab's 3 methods with dispersion agree on the sign, and span 0.07 eV, or 21% of r²SCAN+rVV10's value. RPBE, without dispersion, has the same sign as r²SCAN+rVV10."}], "states": {"about": "All of these are r²SCAN+rVV10's, unless a key names another method. An atom's number is its place in the cell, and a bonded neighbour is any atom within about 1.3 times the sum of the covalent radii, which at a saddle can be a mere contact. Bader's charges are left out where their basins were doubtful, and on a slab with covalent bonds between like atoms, where their signs can mislead. Löwdin's are on another scale, and are too positive by the electrons that their orbitals miss, as their mean shows. Atoms' moments are Hirshfeld's. A slab's gap and edges are those of the whole thin slab at its k-points, surface states and underside included, so they aren't the material's own. Those points omit Γ, so they can overstate even the slab's gap, and serve only to compare states. The dipole is the whole cell's, and is positive where its positive end is on top.", "each": [{"state": "P in an adatom's place", "formula": "Ge₁₂₂PH₁₂", "forms_relaxed_by_dft": 1, "bonded_neighbours_Å": {"P134": "Ge4 2.53, Ge2 2.53, Ge6 2.53, Ge16 2.70"}, "loewdin_charges_e": {"P134": 0.0, "mean of all atoms": 0.03}, "moments_muB": {"cell": 1.0, "P134": 0.3, "Ge28": 0.18}, "gap_eV": {"r²SCAN+rVV10": 0.41, "HSE06-D3(BJ)": 0.68}, "band_edges_from_the_vacuum_eV": {"r²SCAN+rVV10": {"highest_filled": -4.87, "lowest_empty": -4.46}, "HSE06-D3(BJ)": {"highest_filled": -4.96, "lowest_empty": -4.28}}, "dipole_e_Å": -0.34, "positions_Å": "Ge2 9.35 0.20 21.23; Ge4 12.48 2.00 21.23; Ge6 9.34 3.82 21.23; Ge16 10.39 2.01 19.96; P134 10.39 2.00 22.65"}, {"state": "P in the top atomic layer (a site that bears an adatom)", "formula": "Ge₁₂₂PH₁₂", "forms_relaxed_by_dft": 1, "bonded_neighbours_Å": {"P6": "Ge16 2.39, Ge20 2.47, Ge17 2.47, Ge134 2.62"}, "loewdin_charges_e": {"P6": -0.02, "mean of all atoms": 0.03}, "moments_muB": {"cell": 1.0, "Ge134": 0.16, "Ge2": 0.13, "Ge4": 0.13}, "gap_eV": {"r²SCAN+rVV10": 0.28, "HSE06-D3(BJ)": 0.49}, "band_edges_from_the_vacuum_eV": {"r²SCAN+rVV10": {"highest_filled": -4.65, "lowest_empty": -4.38}, "HSE06-D3(BJ)": {"highest_filled": -4.69, "lowest_empty": -4.2}}, "dipole_e_Å": -0.27, "positions_Å": "P6 9.32 3.85 21.26; Ge16 10.39 2.01 20.16; Ge17 6.91 3.84 20.73; Ge20 10.54 5.93 20.73; Ge134 10.35 2.07 22.89"}, {"state": "P in the top atomic layer (a threefold site)", "formula": "Ge₁₂₂PH₁₂", "forms_relaxed_by_dft": 1, "bonded_neighbours_Å": {"P3": "Ge14 2.36, Ge17 2.36, Ge15 2.36"}, "loewdin_charges_e": {"P3": -0.1, "mean of all atoms": 0.03}, "moments_muB": {"cell": 1.0, "Ge135": 0.18, "Ge10": 0.11}, "gap_eV": {"r²SCAN+rVV10": 0.22, "HSE06-D3(BJ)": 0.42}, "band_edges_from_the_vacuum_eV": {"r²SCAN+rVV10": {"highest_filled": -4.52, "lowest_empty": -4.3}, "HSE06-D3(BJ)": {"highest_filled": -4.53, "lowest_empty": -4.11}}, "dipole_e_Å": -0.29, "positions_Å": "P3 5.77 2.00 21.63; Ge14 6.86 0.12 20.71; Ge15 3.59 2.03 20.72; Ge17 6.84 3.91 20.72"}, {"state": "P in the second atomic layer", "formula": "Ge₁₂₂PH₁₂", "forms_relaxed_by_dft": 2, "bonded_neighbours_Å": {"P16": "Ge28 2.33, Ge6 2.41, Ge2 2.41, Ge4 2.41, Ge134 2.77"}, "loewdin_charges_e": {"P16": 0.09, "mean of all atoms": 0.03}, "moments_muB": {"cell": 1.0, "Ge134": 0.33}, "gap_eV": {"r²SCAN+rVV10": 0.4, "HSE06-D3(BJ)": 0.66}, "band_edges_from_the_vacuum_eV": {"r²SCAN+rVV10": {"highest_filled": -4.81, "lowest_empty": -4.4}, "HSE06-D3(BJ)": {"highest_filled": -4.87, "lowest_empty": -4.21}}, "dipole_e_Å": -0.27, "positions_Å": "Ge2 9.34 0.18 21.33; Ge4 12.49 2.00 21.33; Ge6 9.34 3.83 21.33; P16 10.39 2.01 20.16; Ge28 10.39 2.00 17.83; Ge134 10.39 2.00 22.92"}, {"state": "P in the third atomic layer", "formula": "Ge₁₂₂PH₁₂", "forms_relaxed_by_dft": 2, "bonded_neighbours_Å": {"P28": "Ge16 2.32, Ge38 2.39, Ge40 2.39, Ge42 2.39"}, "loewdin_charges_e": {"P28": 0.1, "mean of all atoms": 0.03}, "moments_muB": {"cell": 1.0, "Ge134": 0.35, "P28": 0.12}, "gap_eV": {"r²SCAN+rVV10": 0.44, "HSE06-D3(BJ)": 0.69}, "band_edges_from_the_vacuum_eV": {"r²SCAN+rVV10": {"highest_filled": -4.91, "lowest_empty": -4.47}, "HSE06-D3(BJ)": {"highest_filled": -4.98, "lowest_empty": -4.29}}, "dipole_e_Å": -0.39, "positions_Å": "Ge16 10.39 2.01 20.08; P28 10.39 2.00 17.76; Ge38 11.57 -0.03 17.30; Ge40 8.05 2.00 17.30; Ge42 11.57 4.03 17.30"}, {"state": "P in the sixth atomic layer", "formula": "Ge₁₂₂PH₁₂", "forms_relaxed_by_dft": 2, "bonded_neighbours_Å": {"P63": "Ge75 2.39, Ge49 2.41, Ge52 2.41, Ge53 2.41"}, "loewdin_charges_e": {"P63": 0.07, "mean of all atoms": 0.03}, "moments_muB": {"cell": 1.0, "Ge135": 0.21}, "gap_eV": {"r²SCAN+rVV10": 0.23, "HSE06-D3(BJ)": 0.44}, "band_edges_from_the_vacuum_eV": {"r²SCAN+rVV10": {"highest_filled": -4.57, "lowest_empty": -4.34}, "HSE06-D3(BJ)": {"highest_filled": -4.59, "lowest_empty": -4.14}}, "dipole_e_Å": -0.58, "positions_Å": "Ge49 4.65 0.06 14.85; Ge52 8.02 2.00 14.85; Ge53 4.65 3.94 14.86; P63 5.77 2.00 13.97; Ge75 5.78 2.00 11.58"}]}, "run_times": ["r²SCAN+rVV10 relaxation in our DFT code, with the learned potential PET-MAD choosing the steps, 9 runs (135 atoms): 1,015 to 1,607 s each on 32 vCPUs (AMD EPYC 9755).", "r²SCAN+rVV10 single point in our DFT code, with a search for lower electronic states, 9 runs (135 atoms): 498 to 1,323 s each on 32 vCPUs (AMD EPYC, AMD EPYC 9755, Intel Xeon).", "rev-vdW-DF2 single point in our DFT code, with a search for lower electronic states, 6 runs (135 atoms): 349 to 1,131 s each on 32 vCPUs (AMD EPYC 9755, Intel Xeon).", "RPBE single point in our DFT code, with a search for lower electronic states, 6 runs (135 atoms): 515 to 750 s each on 32 vCPUs (AMD EPYC 9755, Intel Xeon).", "HSE06-D3(BJ) single point in our DFT code, with a search for lower electronic states, 6 runs (135 atoms): 1,171 to 3,005 s each on 60 vCPUs (Intel Xeon)."]}